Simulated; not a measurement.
{"formula": "NaLiO2", "space_group": "P6_3/mmc", "property": "elastic stiffness", "method": {"name": "r²SCAN, from the stresses under strains of about 1% with the atoms relaxed, at 0 K", "program": "dft", "known_error": "In our tests of r²SCAN on semiconductors and insulators without moments, the bulk modulus was typically 6% from the measured one (167 crystals), and the shear modulus 4%, mostly too high (57)."}, "notes": ["The constants are the independent ones, in Voigt's notation, with x along a and y in the plane of a and b.", "The first three moduli are a polycrystal's, as Hill's means of Reuss's and Voigt's bounds, and they give the sound speeds and the Debye temperature. The hydrostatic bulk modulus is a single crystal's, in the limit of zero pressure. The minimum conductivity is Cahill's estimate of what vibrations alone would carry in the same solid fully disordered, at high temperature, and isn't the crystal's.", "An elastically stable crystal can still have unstable vibrations.", "The remaining notes are on the crystal's structure and ground state.", "The gap in r²SCAN is typically 20 to 30% too narrow, by our tests."], "structure": {"cell": {"a": 3.274, "c": 8.652}, "sites": [["Na", "2a", 0, 0, 0], ["Li", "2c", "1/3", "2/3", 0.25], ["O", "4f", "1/3", "2/3", 0.6626]], "relaxed_in": "r²SCAN", "starting_structure": "a calculated one, made by putting other elements into a structure from the Materials Project or the Crystallography Open Database and relaxing it with the learned potential PET-OMat"}, "values": {"bulk_modulus_GPa": 69.0, "shear_modulus_GPa": 45.0, "young_modulus_GPa": 111, "poisson_ratio": 0.23, "elastically_stable": true, "elastic_constants_GPa": {"C11": 137, "C12": 40.3, "C13": 29.3, "C33": 150, "C44": 36.3}, "density_g_per_cm3": 2.56, "hydrostatic_bulk_modulus_GPa": 69.0, "bulk_modulus_bounds_GPa": [69.0, 69.0], "shear_modulus_bounds_GPa": [44.2, 45.8], "universal_anisotropy_index": 0.18, "bulk_over_shear_modulus": 1.53, "young_moduli_along_x_y_z_GPa": [122, 122, 141], "linear_compressibilities_along_x_y_z_per_TPa": [4.87, 4.87, 4.76], "longitudinal_sound_speed_km_per_s": 7.1, "transverse_sound_speed_km_per_s": 4.19, "mean_sound_speed_km_per_s": 4.64, "debye_temperature_K": 641, "minimum_lattice_thermal_conductivity_W_per_m_K": 1.9}, "ground_state": {"method": "r²SCAN", "program": "dft", "energy_above_hull_meV_per_atom": 0, "magnetic_order": "none"}, "run_times": {"this_property": ["r²SCAN relaxation in a fixed cell for the elastic constants, 2 runs (8 atoms, 324 k-points, 3 steps): 11 to 12 s each on 4 vCPUs (Intel Xeon).", "r²SCAN relaxation in a fixed cell for the elastic constants, 2 runs (8 atoms, 324 k-points, 4 steps): 6 s each on 16 vCPUs (Intel Xeon).", "Together these used 4.7 vCPU-minutes."]}}